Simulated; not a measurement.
{"formula": "Sr8Au2Sn", "space_group": "C2/m", "property": "Bader charges", "method": {"name": "r²SCAN, with Bader's analysis of the density", "program": "our DFT code", "known_error": "In our tests on over 100 crystals, our DFT code's and VASP's mean charges of an element differed by 0.01 e in the median, and by about 0.3 e at most, in perchlorates, where our DFT code's match a calculation with all the electrons."}, "notes": ["Sites are numbered by element in the order of the structure's list, and are given only where an element's atoms differ by 0.05 e or more.", "A Bader charge is not an oxidation state: in a salt it's usually smaller, and in an alloy it also counts how the atoms share the space.", "Our own script averages the atoms' charges, and gives any maximum of the density on a bond between two like atoms of a non-metal or metalloid to those atoms.", "Electrons between the atoms, as in an electride, count as an atom's unless the density has a maximum there.", "The values leave out spin–orbit coupling."], "structure": {"cell": {"a": 10.037, "b": 14.649, "c": 6.01, "beta": 103.81}, "sites": [["Sr", "4g", 0, 0.241, 0], ["Sr", "4i", 0.3727, 0, 0.1964], ["Sr", "8j", 0.1935, 0.132, 0.586], ["Au", "4h", 0, 0.3156, 0.5], ["Sn", "2a", 0, 0, 0]], "relaxed_in": "r²SCAN", "starting_structure": "a calculated one from the Alexandria database"}, "values": {"mean_charges_e": {"Sr": 1.03, "Au": -2.78, "Sn": -2.69}, "charges_of_unlike_sites_e": {"Sr1": 1.06, "Sr2": 1.12, "Sr3": 0.98}, "mean_basin_volumes_Å3": {"Sr": 28.9, "Au": 61.1, "Sn": 75.7}}, "ground_state": {"method": "r²SCAN", "program": "our DFT code", "energy_above_hull_meV_per_atom": 102, "magnetic_order": "none"}, "run_times": {"this_property": ["Our DFT code, r²SCAN single point with Bader charges (11 atoms, 216 k-points): 42 s on 16 vCPUs (Intel Xeon)."]}}